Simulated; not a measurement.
{"formula": "LaTiSi", "space_group": "P4/nmm", "property": "magnetic moments under pressure", "method": {"name": "r²SCAN, from cells of slightly less and more volume with the shape and atoms relaxed, at 0 K", "program": "dft", "known_error": "In our tests of r²SCAN on three strongly magnetic metals, the net moment's fall with pressure was within 12% of the measured one in two of them, but three times too small in YFe₂, and in 29 crystals whose d ln m/d ln V was 1 or more, another meta-GGA found no magnetic order in half, and typically differed by a factor of two in the rest."}, "notes": ["The remaining notes are on the crystal's structure and ground state.", "r²SCAN can give a metal moments that are too large, or that the real one lacks, and can choose the wrong order."], "caution": "Some of these results are doubtful; see the notes after them.", "values": {"log_moment_slope_with_log_volume": 0.46, "hydrostatic_bulk_modulus_GPa": 62.0}, "structure": {"origin_choice": 2, "cell": {"a": 4.126, "c": 8.242}, "sites": [["La", "2c", 0.25, 0.25, 0.3477], ["Ti", "2a", 0.75, 0.25, 0], ["Si", "2c", 0.25, 0.25, 0.7932]], "relaxed_in": "r²SCAN", "starting_structure": "a calculated one from the Alexandria database"}, "ground_state": {"method": "r²SCAN", "program": "dft", "energy_above_hull_meV_per_atom": 23, "magnetic_order": "antiferromagnetic"}, "notes_on_the_results": {"notes": ["Those differ slightly, which adds to the error of any difference between the runs, and can by itself fail a check.", "With 2% less and more volume (steps of 0.02 in ln V), and the shape and atoms relaxed, in the same magnetic order, the pressure changes by +1.30 and −1.18 GPa, which is a bulk modulus of 62.0 GPa. Each 1% of volume changes a by 0.25% and c by 0.50%.", "The integral of the spin density's size, which is 0.62 μB per atom, changes by −1.14% when squeezed and by +0.69% when stretched, so d ln m/d ln V is 0.46.", "The remaining notes are on the crystal's structure and ground state.", "In its magnetic order, a distortion shifts atoms by up to 0.03 Å, which is averaged out in the structure that is given."]}, "run_times": {"this_property": ["r²SCAN relaxation in a fixed cell, 8 runs (24 atoms, 144 k-points, spin-polarised): from 60 s (1 step) to 3.8 min (5 steps) on 16 vCPUs (Intel Xeon), summing to 17 min.", "r²SCAN relaxation in a fixed cell (24 atoms, 144 k-points, spin-polarised, 3 steps): 4.0 min on 32 vCPUs (AMD EPYC).", "Together these used 6.6 vCPU-hours."]}}